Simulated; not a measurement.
{"formula": "CsNa8B21O36", "space_group": "I-4", "property": "point defect", "of": {"defect": "Mg on Na's site", "site": ["Na", "8g", 0.1025, 0.3925, 0.9528]}, "method": {"name": "r²SCAN supercell at one k-point, searched from several starting structures in PBEsol, corrected for its size, and set against HSE06's band edges", "program": "VASP 6.6.1, with our DFT code for the band edges and the permittivity, and pydefect 0.10.1 for the correction"}, "notes": ["The remaining notes are on the crystal's structure and ground state.", "The gap in r²SCAN is typically 20 to 30% too narrow, by our tests."], "caution": "Some of these results are doubtful; see the notes after them.", "structure": {"cell": {"a": 15.045, "c": 6.599}, "sites": [["Cs", "2a", 0, 0, 0], ["Na", "8g", 0.1025, 0.3925, 0.9528], ["Na", "8g", 0.1734, 0.2119, 0.262], ["B", "2c", 0, 0.5, 0.25], ["B", "8g", 0.0177, 0.7851, 0.4811], ["B", "8g", 0.0463, 0.7374, 0.8413], ["B", "8g", 0.0878, 0.6135, 0.0722], ["B", "8g", 0.1044, 0.2131, 0.7226], ["B", "8g", 0.1182, 0.7688, 0.1728], ["O", "8g", 0.0258, 0.4225, 0.3735], ["O", "8g", 0.0414, 0.8021, 0.2892], ["O", "8g", 0.0501, 0.2436, 0.8709], ["O", "8g", 0.0559, 0.6407, 0.8878], ["O", "8g", 0.0708, 0.1952, 0.5305], ["O", "8g", 0.0722, 0.7503, 0.626], ["O", "8g", 0.1034, 0.7909, 0.9629], ["O", "8g", 0.1286, 0.6708, 0.2031], ["O", "8g", 0.193, 0.2024, 0.7541]], "relaxed_in": "r²SCAN", "starting_structure": "a calculated one from the Open Quantum Materials Database"}, "values": {"host_band_gap_eV": 6.55, "stable_charges": [1, 0], "further_charges_may_be_stable": true, "transition_levels": [{"charges": "+1/0", "above_valence_band_eV": 5.08, "below_conduction_band_eV": 1.47, "kind": "electron localised at the defect"}], "formation_energy_with_fermi_level_at_valence_band_top_eV": {"+1": -3.08, "0": 2.0, "-1": 9.05}, "formation_energy_with_fermi_level_in_mid_gap_eV": 0.2, "growth_for_these_energies": {"favours_the_defect": "most", "chemical_potentials_from_elements_at_0_K_eV": {"Mg": -1.86, "Na": -1.02}, "in_equilibrium_with": ["solid Na₃B₇O₁₂ from the Materials Project", "solid Cs₂Na₂B₁₀O₁₇ from the Materials Project", "solid B₆O from the Materials Project", "solid Mg₂B₂O₅ from the Materials Project"]}, "unpaired_electrons": {"+1": 0, "0": 1}, "capture_of_a_carrier": {"charge_before": 0, "captures": "hole", "zero_phonon_line_eV": 5.08, "relaxation_energy_eV": 2.61, "mean_phonon_energy_meV": 102, "huang_rhys_factor": 25.5, "classical_barrier_to_nonradiative_capture_eV": 0.59, "emission_peak_if_radiative_eV": 2.47, "emission_width_at_300_K_eV": 1.24}}, "ground_state": {"method": "r²SCAN", "program": "our DFT code", "energy_above_hull_meV_per_atom": 0, "magnetic_order": "none"}, "notes_on_the_results": {"notes": ["Charges from +1 to −1 were calculated, in a supercell of 132 atoms whose images lie 11.1 Å apart. There, at one mean-value k-point, away from Γ, VASP relaxed 13 defect structures with PBEsol, and then, with r²SCAN, the best at each charge that the defect held. A relaxation stops, often at its first step in the second functional, once it is predicted to gain under 4 meV more in the first or 8 meV in the second, and that gain is counted. One that runs out of steps may have up to 50 meV left. The size correction (after Kumagai and Oba) uses a static permittivity of 7.7 to 8.4 by axis. Of two sites it is on the one that is lowest at a charge of +1, by 0.06 eV in PBEsol. Its other charges were started only there, and on another site its levels may differ.", "Aligned by the mean electrostatic potential, HSE06's valence-band top lies 0.90 eV below r²SCAN's, and its conduction-band bottom 0.18 eV above r²SCAN's, whose gap is 5.48 eV with the supercell's settings. Unless it is said below, a deep level stays put while those edges move, so its depth changes by that edge's shift.", "At the level (+1/0) the electron is localised on a single B (one with 3 O neighbours). Its energy is taken from the orbital that it fills, in the distorted cell with that orbital empty, since r²SCAN would spread it out, and moves with the conduction-band bottom from r²SCAN to HSE06. It isn't known whether the defect can turn negative, since no starting structure put a second electron into the first one's distortion.", "At a charge of +1, it has 6 O at 2.08 to 2.41 Å, where Na had 6 O at 2.34 to 2.51 Å. At a charge of 0 the defect has the localised electron. 45% of its orbital is on one B, with 37% in all on three O nearby. The B's 3 bonds to O, of 1.37 Å, lengthen by between 0.07 and 0.10 Å. The B moves 0.42 Å out of the plane of those three.", "At a charge of −1 it or the atoms near it can rearrange, but the best such structure that was found misses being stable by 0.49 eV where it comes nearest: it has 4 O at 2.13 to 2.50 Å and 1 B at 2.40 Å, where Na had 6 O at 2.34 to 2.51 Å (of which 2 O are now 2.90 to 3.06 Å away), and lies 0.6 Å off the site, and one Na atom has moved 0.7 Å towards the defect's site.", "At a charge of 0 the defect can capture a hole from the valence-band top, which frees 5.08 eV. The atoms then move, by 4.3 amu^½ Å in mass-weighted distance, and give 2.61 eV to phonons, so the emission peaks at 2.47 eV. Of that relaxation, 0.48 eV is the correction for the cell's size, mostly for the ions' polarisation beyond it. The motion and its forces are only those within the cell. By the forces that set off that motion, the phonons' mean energy is 102 meV, and so the Huang–Rhys factor is 26. That makes the band 1.22 eV wide at half its height in the cold, and 1.24 eV at 300 K. The two states' parabolas cross 0.59 eV up, which is the classical barrier to capture without light. Any error in HSE06's gap passes into these energies. Stiff modes rule the phonons' mean energy, so the Huang–Rhys factor is a lower bound. The hole is taken from its band's edge, though by this method it first traps itself in this crystal, by 1.43 eV, which would lower the zero-phonon line by as much. In our tests in GaN, this method's emission peaks were 0.15 to 0.9 eV too low.", "Whether the perfect crystal traps an electron as deeply isn't known.", "O₂ is taken as no richer than at 1000 K and 1 bar, and all else is at 0 K. With the Fermi level less than 3.08 eV above the valence-band top its energy is below zero, so it would form until it had pushed the Fermi level back.", "Only the nearest neighbours are listed, so longer bonds may be left out. HSE06 often makes so wide a gap too narrow, by a few tenths of an eV or, in the widest, by over 2 eV, so levels may lie further from one edge or both than is given, and one just inside the true gap may be missed. The edges' error also passes into the formation energies of charged states, and of those with a shallow or localised carrier."], "on_the_method": {"known_error": "Twenty donors' levels were 0.15 eV from measured ones on average, but the seven deeper than 0.1 eV were 0.4 off and the worst 1.4; formation energies were 0.5 eV off for Schottky and Frenkel pairs, nearly all in halides, and a like calculation of neutral oxygen vacancies was 0.8 eV off."}}, "run_times": {"this_property": ["Our DFT code, r²SCAN single point (66 atoms, 24 k-points): 8 s on 16 vCPUs (AMD EPYC).", "Our DFT code, HSE06 single point (66 atoms, 3×3×3 k-mesh): 4.5 min on 32 vCPUs (Intel Xeon).", "Our DFT code, r²SCAN single point with band energies (66 atoms, 24 k-points, bands at 4 k-points): 14 s on 16 vCPUs (AMD EPYC).", "Our DFT code, r²SCAN DFPT Γ-point phonons, permittivity and Born charges with their ground state (66 atoms, 24 k-points): 1.9 h on 16 vCPUs (AMD EPYC).", "pydefect, finite-size charge corrections, 18 runs: 2 to 6 s each on 4 vCPUs, summing to 58 s.", "Its runs, timed or not, include those on the perfect crystal, and any on an element, but not those behind its hull of competing phases."]}}